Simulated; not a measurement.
{"formula": "Cu2P2O7", "space_group": "C2/m", "property": "surface energy and band edges", "of": {"face": "(0 0 1)", "termination": "half a plane of Cu, with 2 O at 0.98 Å beneath it as cut"}, "method": {"name": "r²SCAN on a slab, with HSE06 for the band edges that are marked so", "program": "dft", "known_error": "Magnets with a gap are untested, and on ten faces of other crystals ionisation energies were on average 0.8 eV too low in r²SCAN and 0.4 eV off in HSE06, and up to 1.7 and 1.1 too low."}, "notes": ["The slab was started in the crystal's magnetic order, and no other was tried at the face.", "The band edges are the crystal's own, and leave out the face's states in the gap.", "The moments are sizes, for each element's outermost atoms, however deep those lie. Each is within a sphere whose radius is about 0.4 of its atom's shortest bond, so a change in that bond at the face changes the value by that alone.", "The cut leaves half of one plane on each side, and a face that ends in a whole plane can have very different values.", "The slab's atoms weren't shaken in DFT, so any distortion that orders the orbitals at the face may have been missed. In our tests with a U on six faces whose ions have a choice of orbitals, shaking lowered two surface energies, by 12 and 23%.", "The slab is bare and stoichiometric. A learned potential (PET-OMat) chose its cut and starting positions, from which r²SCAN relaxed it, with its middle held. A reconstruction may have been missed.", "The remaining notes are on the crystal's structure and ground state.", "r²SCAN can choose the wrong magnetic order, or give one to a crystal that really has none."], "caution": "Some of these results are doubtful; see the notes after them.", "values": {"surface_energy_J_per_m2": 0.69, "ionisation_energy_eV": 7.03, "electron_affinity_eV": 5.45, "ionisation_energy_hse06_eV": 8.32, "electron_affinity_hse06_eV": 4.08, "gap_at_face_eV": 1.42, "empty_surface_states_below_conduction_bottom_eV": 0.16, "tensile_surface_stress_averaged_over_directions_N_per_m": -1.5, "outer_atoms_move_out_from_slab_middle_A": {"Cu": -0.84}, "moment_within_spheres_of_topmost_atoms_μB": {"Cu": 0.62}, "their_moment_within_spheres_in_the_crystal_μB": {"Cu": 0.71}}, "structure": {"cell": {"a": 6.947, "b": 8.122, "c": 4.576, "beta": 110.08}, "sites": [["Cu", "4g", 0, 0.3118, 0], ["P", "4i", 0.199, 0, 0.4085], ["O", "2c", 0, 0, 0.5], ["O", "4i", 0.3786, 0, 0.7223], ["O", "8j", 0.2018, 0.1551, 0.2275]], "relaxed_in": "r²SCAN", "starting_structure": "a calculated one from the Materials Project", "slab": {"atoms": 110, "thickness_A": 21.5, "surface_cell": {"a": 6.95, "b": 8.12, "gamma": 90.0}}}, "ground_state": {"method": "r²SCAN", "program": "dft", "energy_above_hull_meV_per_atom": 0, "magnetic_order": "antiferromagnetic"}, "notes_on_the_results": {"notes": ["Relaxing moves Cu atoms by up to 1.0 Å, so the values are of a face that has rearranged, and may no longer end as it was cut.", "Relaxed in a learned potential, the crystal itself gains a little by distorting, which may have lowered this surface energy by up to 0.04 J/m².", "The surface stress isn't converged with thickness: a thinner slab gives -1.3 N/m.", "The cut breaks 14.2 Cu–O (1.92 to 1.98 Å) bonds per nm², besides 7.1 Cu–O (2.63 Å) contacts, for the two new faces together.", "The remaining notes are on the crystal's structure and ground state.", "Without a U, the gap in r²SCAN of a compound with moments on an open d shell can be several times too narrow."]}, "run_times": {"this_property": ["The learned potential PET-OMat, first guess at the structure, which DFT may not use (22 atoms): 9 s on 4 vCPUs (AMD EPYC).", "The learned potential PET-OMat, screening and relaxations of candidate slabs, 4 runs: from 3.3 min (at most 96 atoms, 1 face) to 13 min (at most 200 atoms, 5 faces) on 16 vCPUs (AMD EPYC), summing to 29 min.", "r²SCAN relaxation in a fixed cell, 6 runs (spin-polarised, cell with vacuum): from 38 s (66 atoms, 6 k-points, 8 steps) to 5.9 min (110 atoms, 12 k-points, 7 steps) on 16 vCPUs, summing to 13 min.", "r²SCAN single point, 12 runs (spin-polarised): from 5 s (22 atoms, 54 k-points) to 3.0 min (88 atoms, 21 k-points, cell with vacuum) on 16 vCPUs, summing to 11 min.", "r²SCAN single point with band energies, 3 runs (spin-polarised, cell with vacuum): from 97 s (88 atoms, 21 k-points, bands at 22 k-points) to 6.2 min (110 atoms, 20 k-points, bands at 17 k-points) on 16 vCPUs, summing to 9.4 min.", "r²SCAN single point with band energies (22 atoms, 45 k-points, bands at 1 k-point, spin-polarised): 18 s on 4 vCPUs (Intel Xeon).", "HSE06 single point with band energies (22 atoms, 45 k-points, bands at 4 k-points, spin-polarised): 26 s on 16 vCPUs (AMD EPYC).", "HSE06 single point, 3 runs (66 atoms, spin-polarised, cell with vacuum): from 3.1 min (6 k-points) to 9.3 min (8 k-points) on 16 vCPUs, summing to 16 min.", "Together these used 21 vCPU-hours.", "These runs were for 3 cuts of its faces together."]}}